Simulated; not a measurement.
{"formula": "Ca4SiI4", "space_group": "C2/m", "property": "spin–orbit splittings at the band edges", "method": {"name": "r²SCAN with spin–orbit coupling", "program": "dft", "known_error": "In our tests on 11 semiconductors with no atom heavier than tellurium, r²SCAN's split-off energies were typically 5% under the measured ones (in Carrier and Wei, arXiv:cond-mat/0403409), while its gaps are usually too narrow, and its spin splittings have had only one test against measurement (Sakano et al., arXiv:1205.3005)."}, "notes": ["The bands, and so the gap, were made self-consistent with spin–orbit coupling, with no atom moved.", "The crystal has an inversion, which with time reversal keeps every level twofold, so no band's spins are split.", "Coordinates of k are in the reciprocal axes of the conventional cell."], "caution": "The crystal's structure or ground state is in some doubt; see the notes after the results.", "values": {"r²SCAN_gap_without_the_coupling_eV": 0.8, "r²SCAN_gap_with_the_coupling_eV": 0.8, "valence_top_at": "Γ", "conduction_bottom_at": "zone-boundary point k = (1, 0, 0)", "valence_spin_splitting_meV": 0, "valence_spin_splitting_coefficient_α_eV_Å": 0, "conduction_spin_splitting_meV": 0, "conduction_spin_splitting_coefficient_α_eV_Å": 0}, "structure": {"cell": {"a": 14.935, "b": 4.445, "c": 10.884, "beta": 120.13}, "sites": [["Ca", "4i", 0.1799, 0, 0.2742], ["Ca", "4i", 0.4183, 0, 0.0866], ["Si", "2a", 0, 0, 0], ["I", "4i", 0.1916, 0, 0.7949], ["I", "4i", 0.3919, 0, 0.5833]], "relaxed_in": "r²SCAN+rVV10", "starting_structure": "a guess, made by putting other elements into another crystal's structure, and relaxing or resizing it with learned potentials"}, "ground_state": {"method": "r²SCAN+rVV10", "program": "dft", "energy_above_hull_meV_per_atom": 0, "magnetic_order": "none"}, "notes_on_the_results": {"notes": ["Without the coupling, neither edge is a threefold level that lies clear of the other bands, so no split-off energy is given.", "The remaining notes are on the crystal's structure and ground state.", "At its size, the gap in r²SCAN+rVV10 is typically 20 to 40% too narrow, by our tests, and can be under half the real one."]}, "run_times": {"this_property": ["r²SCAN single point, 2 runs (9 atoms): 20 s (30 k-points) and 33 s (144 k-points) on 4 vCPUs (Intel Xeon).", "r²SCAN single point with band energies (9 atoms, 81 k-points, bands at 132 k-points): 21 s on 16 vCPUs (Intel Xeon).", "r²SCAN single point with band energies (9 atoms, 81 k-points, bands at 18 k-points): 26 s on 4 vCPUs (Intel Xeon).", "r²SCAN+SOC single point with band energies (9 atoms, 48 k-points, with a search for the band edges over many further k-points): 27 s on 16 vCPUs (Intel Xeon).", "Together these used 18 vCPU-minutes."]}}